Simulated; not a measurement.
{"material": "amorphous Ta₀.₈La₀.₂O₁.₉₇N₀.₂₂ on monolayer WSe₂", "family": "amorphous insulators on monolayer channels", "design": {"channel": "WSe2", "host": "Ta", "guest": "La", "share": 0.2, "nitrogen": 0.1}, "what": "one periodic stack of amorphous Ta₀.₈La₀.₂O₁.₉₇N₀.₂₂ and monolayer WSe₂, with two interfaces", "formula": "La7Ta29W12H8N8O75Se24", "method": "A stack is periodic, with one perfect trigonal prismatic sheet of 12 formula units between the two faces of a film of the insulator. The film was melted and quenched alone by the learned potential PET-MAD, with every mass set to 25 u, and four hydrogens on each face, which extra anions balance (two H₂O in an oxide). Restraints kept it within 21 Å, the anions apart, and each hydrogen on an anion near its face. That potential, with D3's dispersion, laid the sheet on the film and set the stack's height. Then r²SCAN+rVV10 relaxed its atoms for up to about eight steps at Γ, and r²SCAN at one other k-point lined up the sheet and the film's middle by the potentials at their atoms. The insulator's edges are medians over 6 cells of the glass alone, which PET-MAD quenched and r²SCAN relaxed. They are from PBE0 with 1/ε∞ of exact exchange, in one snapshot of PET-MAD's zero-point and 300 K vibrations. The sheet is cut from the 2H crystal, as r²SCAN+rVV10 relaxes that. Its edges are the free sheet's in HSE06, each moved as spin–orbit coupling moves r²SCAN's. The code is our DFT code, but for the crystal, the spin–orbit shifts and the glass's ε∞, which are VASP's.", "check_against_measurements": {"summary": "This method failed its check, against 20 barriers for holes by photoemission on MoS₂ and WS₂ of one or more layers. A change of insulator was 1.31 eV off (root mean square), where 0.5 was allowed and predicting no change gives 1.28. The values were 1.0 eV off, and the worst, one each of TiO₂ and ZnO, 2.5 eV. Three changes of channel on silica were 0.95 eV off, against 0.57. Six conduction edges by internal photoemission were from 0.4 eV too low to 1.4 eV too high. These figures are from before hydrogen was tethered to the anions in the melt. The channel's gap, which the barrier for electrons subtracts, is unchecked, as are the density, the permittivity and the bonds.", "properties": {}}, "caveats": ["The barriers rest on the dipoles of the film's faces, which the potential and the assumed amount of hydrogen set, and the standard errors leave that out. The potential feels no long-range field, and nothing keeps a film unpolarised. So a stack's barriers are for the film's middle, between faces whose own can differ by 2 eV. An insulator that is grown on a sheet may meet it quite differently, and its screening of the sheet's gap isn't included.", "A stack has a gap if r²SCAN gives it over 0.3 eV at its one k-point. The others are averaged in, and the mean is unsound if they are the majority.", "By our own rule, a cell is partly crystallised if its cations' strongest Bragg peak is over half a perfect crystal's. Glassy ones have 0.15 to 0.4 of it, and some lie between.", "The hybrid's gaps of these glasses can miss those of real films by about 2 eV either way. Silica's is 9.9 eV against a measured 8.9 (Afanas'ev and Stesmans, 2000).", "The quick quench leaves defects in some films, such as molecules of water, or silicon with under four anions."], "this_stack": {"electron_barrier_ev": 0.95, "hole_barrier_ev": 2.175, "r2scan_gap_at_one_k_point_ev": 2.243}, "mean_of_all_stacks": {"electron_barrier_ev": 0.647, "hole_barrier_ev": 2.483, "percent_with_a_gap": 100.0}, "partly_crystallised": false, "strongest_bragg_peak_of_the_cations": 0.182, "closest_pair_across_without_hydrogen": {"atoms": "Se–O", "angstrom": 2.97}, "hydrogens_on_no_anion": 0, "oxygens_with_two_or_more_hydrogens": 1, "quench_ps": 13.8, "structure_from_learned_potential": {"lattice_angstrom": [[11.424, 0.0, 0.0], [-5.712, 9.894, 0.0], [0.0, 0.0, 26.343]], "sites_fractional": [["W", 0.16, 0.6787, 0.063], ["Se", 0.8271, 0.345, 1.0], ["Se", 0.8287, 0.3464, 0.1261], ["W", 0.3253, 0.0105, 0.0637], ["Se", 0.9934, 0.6789, 0.9998], ["Se", 0.9936, 0.6785, 0.1265], ["W", 0.1594, 0.1783, 0.0636], ["Se", 0.8272, 0.8456, 0.0003], ["Se", 0.8266, 0.8449, 0.1268], ["W", 0.327, 0.513, 0.063], ["Se", 0.9934, 0.178, 0.0002], ["Se", 0.9933, 0.1792, 0.1266], ["W", 0.494, 0.8453, 0.0633], ["Se", 0.1604, 0.5123, 0.9997], ["Se", 0.1604, 0.5124, 0.1262], ["W", 0.4926, 0.3469, 0.0637], ["Se", 0.1601, 0.012, 0.0003], ["Se", 0.1599, 0.0118, 0.1269], ["W", 0.6602, 0.6794, 0.0633], ["Se", 0.3257, 0.3446, 0.0006], ["Se", 0.3261, 0.347, 0.1261], ["W", 0.8268, 0.0118, 0.0636], ["Se", 0.4943, 0.6792, 0.0], ["Se", 0.4934, 0.6787, 0.1264], ["W", 0.6623, 0.1789, 0.0638], ["Se", 0.3277, 0.8458, 0.0001], ["Se", 0.3267, 0.8446, 0.1266], ["W", 0.8277, 0.5123, 0.0631], ["Se", 0.4947, 0.1806, 0.0024], ["Se", 0.4923, 0.1782, 0.1258], ["W", 0.9933, 0.8452, 0.0635], ["Se", 0.6598, 0.512, 0.0002], ["Se", 0.66, 0.5122, 0.1257], ["W", 0.994, 0.3455, 0.063], ["Se", 0.6608, 0.0124, 0.0004], ["Se", 0.6601, 0.0118, 0.1268], ["Ta", 0.5247, 0.8043, 0.8344], ["Ta", 0.7061, 0.1957, 0.709], ["O", 0.1023, 0.6567, 0.6175], ["O", 0.8904, 0.181, 0.4941], ["Ta", 0.1808, 0.8311, 0.6455], ["O", 0.7686, 0.3824, 0.5544], ["O", 0.0045, 0.5236, 0.7331], ["Ta", 0.4052, 0.7274, 0.6071], ["La", 0.1664, 0.0953, 0.5476], ["N", 0.2731, 0.2719, 0.6148], ["O", 0.5576, 0.0085, 0.6975], ["O", 0.3563, 0.8565, 0.624], ["O", 0.3278, 0.0341, 0.7925], ["O", 0.8176, 0.4565, 0.3257], ["O", 0.3152, 0.2765, 0.3692], ["O", 0.7187, 0.8802, 0.8395], ["O", 0.7182, 0.2122, 0.6366], ["La", 0.467, 0.998, 0.3546], ["Ta", 0.652, 0.3743, 0.2914], ["O", 0.8969, 0.6712, 0.5605], ["O", 0.4568, 0.526, 0.5146], ["O", 0.124, 0.8785, 0.5022], ["O", 0.8163, 0.8274, 0.6341], ["O", 0.5877, 0.3051, 0.856], ["O", 0.061, 0.6824, 0.3619], ["Ta", 0.9522, 0.5171, 0.5767], ["O", 0.8712, 0.2226, 0.7314], ["O", 0.1226, 0.2156, 0.2943], ["O", 0.2711, 0.52, 0.7487], ["O", 0.4582, 0.174, 0.532], ["O", 0.4998, 0.496, 0.6768], ["Ta", 0.8703, 0.5405, 0.3934], ["O", 0.989, 0.8131, 0.2829], ["La", 0.193, 0.7303, 0.4613], ["La", 0.5703, 0.5474, 0.4358], ["O", 0.4265, 0.9244, 0.4648], ["Ta", 0.2927, 0.5231, 0.5176], ["O", 0.0001, 0.1431, 0.5997], ["O", 0.9264, 0.9375, 0.5247], ["O", 0.4707, 0.1701, 0.6392], ["O", 0.7913, 0.6721, 0.3595], ["Ta", 0.5238, 0.1005, 0.4801], ["O", 0.3443, 0.2705, 0.2373], ["N", 0.0856, 0.0044, 0.3665], ["Ta", 0.476, 0.6762, 0.3142], ["O", 0.9429, 0.6806, 0.4452], ["O", 0.5266, 0.6728, 0.3799], ["O", 0.144, 0.1475, 0.7976], ["O", 0.4818, 0.454, 0.7792], ["O", 0.4367, 0.6644, 0.875], ["Ta", 0.9893, 0.0837, 0.3362], ["O", 0.4422, 0.1614, 0.4279], ["Ta", 0.7793, 0.7671, 0.7987], ["N", 0.5949, 0.1297, 0.7779], ["Ta", 0.2195, 0.0853, 0.7531], ["Ta", 0.4232, 0.3084, 0.6506], ["O", 0.2943, 0.5313, 0.6033], ["Ta", 0.8615, 0.5551, 0.7078], ["O", 0.5685, 0.713, 0.7746], ["O", 0.4284, 0.4385, 0.8899], ["Ta", 0.8636, 0.2349, 0.433], ["O", 0.5814, 0.7947, 0.5848], ["O", 0.9971, 0.3907, 0.6036], ["O", 0.4468, 0.6995, 0.6786], ["O", 0.6601, 0.326, 0.2222], ["N", 0.9201, 0.1585, 0.3827], ["Ta", 0.3214, 0.3436, 0.3002], ["O", 0.5328, 0.955, 0.8684], ["O", 0.2767, 0.9354, 0.7066], ["La", 0.9176, 0.1017, 0.8083], ["N", 0.792, 0.6694, 0.7353], ["O", 0.7245, 0.3689, 0.7237], ["O", 0.419, 0.0771, 0.8944], ["Ta", 0.8026, 0.7463, 0.2974], ["Ta", 0.4487, 0.5814, 0.7274], ["O", 0.0526, 0.3345, 0.8035], ["Ta", 0.1233, 0.8588, 0.3366], ["O", 0.9464, 0.8729, 0.8207], ["O", 0.3498, 0.2331, 0.7181], ["La", 0.7947, 0.0238, 0.5624], ["O", 0.699, 0.4499, 0.4197], ["O", 0.5694, 0.3931, 0.5975], ["O", 0.2574, 0.5542, 0.4533], ["O", 0.0743, 0.0023, 0.7057], ["O", 0.729, 0.6876, 0.4937], ["Ta", 0.5467, 0.4412, 0.8408], ["O", 0.6273, 0.7123, 0.2736], ["O", 0.403, 0.8151, 0.7829], ["Ta", 0.9305, 0.7796, 0.5038], ["Ta", 0.611, 0.1443, 0.8489], ["O", 0.1125, 0.3266, 0.6852], ["O", 0.3316, 0.7051, 0.5377], ["La", 0.6624, 0.624, 0.5812], ["O", 0.7843, 0.1889, 0.8574], ["O", 0.8313, 0.527, 0.6407], ["O", 0.0473, 0.5589, 0.518], ["O", 0.6331, 0.1076, 0.5398], ["O", 0.5222, 0.4226, 0.309], ["O", 0.9319, 0.4244, 0.4201], ["O", 0.4494, 0.8214, 0.3108], ["O", 0.8231, 0.9156, 0.7428], ["O", 0.2486, 0.9324, 0.3982], ["O", 0.2784, 0.9352, 0.3002], ["O", 0.5729, 0.2008, 0.3151], ["O", 0.2013, 0.1611, 0.4638], ["Ta", 0.0773, 0.4063, 0.7412], ["N", 0.325, 0.5063, 0.2955], ["Ta", 0.4265, 0.9683, 0.7497], ["O", 0.6718, 0.1495, 0.4306], ["Ta", 0.127, 0.3259, 0.6112], ["O", 0.1472, 0.9385, 0.6072], ["Ta", 0.8997, 0.8461, 0.6948], ["Ta", 0.259, 0.1176, 0.4083], ["O", 0.8462, 0.9372, 0.3026], ["N", 0.7137, 0.6094, 0.8487], ["N", 0.7594, 0.5849, 0.2483], ["O", 0.0133, 0.7518, 0.689], ["Ta", 0.6075, 0.2404, 0.5845], ["O", 0.1613, 0.3438, 0.5358], ["H", 0.2668, 0.2003, 0.22], ["H", 0.6949, 0.5743, 0.2197], ["H", 0.6087, 0.2311, 0.2143], ["H", 0.8427, 0.5913, 0.2316], ["H", 0.3938, 0.1354, 0.9118], ["H", 0.3832, 0.9927, 0.9128], ["H", 0.7717, 0.6282, 0.8803], ["H", 0.4146, 0.5193, 0.8887]]}, "structure_after_r2scan": {"lattice_angstrom": [[11.424, 0.0, 0.0], [-5.712, 9.894, 0.0], [0.0, 0.0, 26.343]], "sites_fractional": [["W", 0.1446, 0.7296, 0.0605], ["Se", 0.8124, 0.3974, 0.9963], ["Se", 0.8145, 0.3983, 0.1227], ["W", 0.3123, 0.0639, 0.0604], ["Se", 0.9786, 0.7304, 0.9968], ["Se", 0.9781, 0.7299, 0.1239], ["W", 0.1454, 0.2308, 0.0606], ["Se", 0.8118, 0.8968, 0.9968], ["Se", 0.8123, 0.8975, 0.1239], ["W", 0.3121, 0.5644, 0.0606], ["Se", 0.9791, 0.2297, 0.9965], ["Se", 0.9784, 0.2309, 0.1236], ["W", 0.4787, 0.897, 0.0605], ["Se", 0.1466, 0.5646, 0.9966], ["Se", 0.1447, 0.5631, 0.1238], ["W", 0.4776, 0.3979, 0.061], ["Se", 0.1455, 0.064, 0.9971], ["Se", 0.1453, 0.0634, 0.1236], ["W", 0.6454, 0.731, 0.0606], ["Se", 0.3113, 0.3976, 0.9976], ["Se", 0.3112, 0.398, 0.1244], ["W", 0.8121, 0.0638, 0.0601], ["Se", 0.479, 0.7308, 0.9971], ["Se", 0.4788, 0.7307, 0.1241], ["W", 0.6461, 0.2314, 0.0601], ["Se", 0.3111, 0.8957, 0.9976], ["Se", 0.3118, 0.8969, 0.1239], ["W", 0.8122, 0.5639, 0.06], ["Se", 0.4789, 0.2336, 0.9979], ["Se", 0.4791, 0.2307, 0.1236], ["W", 0.9783, 0.8966, 0.0604], ["Se", 0.6443, 0.5637, 0.9972], ["Se", 0.6456, 0.564, 0.1239], ["W", 0.9797, 0.3974, 0.0595], ["Se", 0.6448, 0.0637, 0.9968], ["Se", 0.6457, 0.0644, 0.1236], ["Ta", 0.5241, 0.7959, 0.8318], ["Ta", 0.7189, 0.1949, 0.7086], ["O", 0.1177, 0.6582, 0.6183], ["O", 0.8937, 0.1532, 0.498], ["Ta", 0.1913, 0.8343, 0.6443], ["O", 0.7859, 0.3799, 0.5554], ["O", 0.017, 0.5204, 0.7339], ["Ta", 0.4021, 0.7187, 0.6082], ["La", 0.1402, 0.0836, 0.5442], ["N", 0.2745, 0.26, 0.6135], ["O", 0.5673, 0.007, 0.6951], ["O", 0.3676, 0.8579, 0.626], ["O", 0.3505, 0.042, 0.7921], ["O", 0.8167, 0.4255, 0.3303], ["O", 0.315, 0.2315, 0.3642], ["O", 0.7181, 0.8759, 0.8392], ["O", 0.7285, 0.205, 0.6359], ["La", 0.4703, 0.9722, 0.3543], ["Ta", 0.6593, 0.3427, 0.2902], ["O", 0.9177, 0.6655, 0.5601], ["O", 0.4389, 0.5127, 0.5196], ["O", 0.1128, 0.8832, 0.4932], ["O", 0.8204, 0.823, 0.6378], ["O", 0.5978, 0.3001, 0.8514], ["O", 0.0636, 0.656, 0.3677], ["Ta", 0.9671, 0.5095, 0.5803], ["O", 0.8833, 0.2202, 0.7312], ["O", 0.1208, 0.1758, 0.2938], ["O", 0.2799, 0.5132, 0.7516], ["O", 0.4877, 0.191, 0.5265], ["O", 0.505, 0.4936, 0.6738], ["Ta", 0.8667, 0.5096, 0.3979], ["O", 0.9921, 0.7888, 0.286], ["La", 0.1921, 0.7204, 0.4627], ["La", 0.5471, 0.4943, 0.4465], ["O", 0.4212, 0.9126, 0.473], ["Ta", 0.2746, 0.5127, 0.5197], ["O", 0.997, 0.1346, 0.6045], ["O", 0.9006, 0.9053, 0.5312], ["O", 0.4821, 0.1694, 0.6373], ["O", 0.8007, 0.6435, 0.3632], ["Ta", 0.5344, 0.09, 0.4797], ["O", 0.3354, 0.2484, 0.228], ["N", 0.0853, 0.9712, 0.3721], ["Ta", 0.4743, 0.6332, 0.3195], ["O", 0.9422, 0.6468, 0.4515], ["O", 0.5228, 0.616, 0.3839], ["O", 0.155, 0.1389, 0.7976], ["O", 0.494, 0.4527, 0.777], ["O", 0.4372, 0.6515, 0.8702], ["Ta", 0.9915, 0.0513, 0.3392], ["O", 0.4498, 0.1381, 0.4245], ["Ta", 0.7844, 0.7628, 0.8017], ["N", 0.6104, 0.1205, 0.7766], ["Ta", 0.2349, 0.0844, 0.7517], ["Ta", 0.4299, 0.3047, 0.6481], ["O", 0.2843, 0.5216, 0.606], ["Ta", 0.876, 0.5539, 0.7091], ["O", 0.5781, 0.7116, 0.7721], ["O", 0.4231, 0.4147, 0.8872], ["Ta", 0.8703, 0.2072, 0.4363], ["O", 0.5802, 0.7821, 0.5881], ["O", 0.0011, 0.3856, 0.614], ["O", 0.4429, 0.6912, 0.6798], ["O", 0.6713, 0.2978, 0.221], ["N", 0.9343, 0.1348, 0.3867], ["Ta", 0.3185, 0.3035, 0.2955], ["O", 0.5247, 0.9435, 0.866], ["O", 0.2836, 0.9385, 0.707], ["La", 0.9269, 0.0955, 0.8121], ["N", 0.8092, 0.6693, 0.7391], ["O", 0.7355, 0.3664, 0.723], ["O", 0.4357, 0.0837, 0.8996], ["Ta", 0.8051, 0.7162, 0.3016], ["Ta", 0.4547, 0.5761, 0.727], ["O", 0.0593, 0.3278, 0.8056], ["Ta", 0.1253, 0.8287, 0.3395], ["O", 0.9469, 0.871, 0.8276], ["O", 0.3607, 0.2341, 0.7164], ["La", 0.7851, 0.0118, 0.5713], ["O", 0.6973, 0.4201, 0.4256], ["O", 0.5791, 0.3921, 0.5963], ["O", 0.2563, 0.5459, 0.4534], ["O", 0.086, 0.0012, 0.7049], ["O", 0.722, 0.6522, 0.4962], ["Ta", 0.5504, 0.4319, 0.839], ["O", 0.6264, 0.6734, 0.2789], ["O", 0.4066, 0.8071, 0.7782], ["Ta", 0.9234, 0.7609, 0.5034], ["Ta", 0.6143, 0.1349, 0.848], ["O", 0.1266, 0.3166, 0.6895], ["O", 0.3358, 0.7016, 0.539], ["La", 0.6719, 0.6234, 0.5851], ["O", 0.7846, 0.1768, 0.8608], ["O", 0.8439, 0.5264, 0.6419], ["O", 0.0757, 0.5355, 0.5244], ["O", 0.6381, 0.0978, 0.542], ["O", 0.5189, 0.3769, 0.3036], ["O", 0.9311, 0.3951, 0.4243], ["O", 0.4493, 0.7797, 0.3217], ["O", 0.836, 0.9146, 0.7456], ["O", 0.2568, 0.9068, 0.399], ["O", 0.2785, 0.901, 0.3016], ["O", 0.5871, 0.1674, 0.3114], ["O", 0.2326, 0.1699, 0.4648], ["Ta", 0.0858, 0.3992, 0.7431], ["N", 0.324, 0.4674, 0.2965], ["Ta", 0.4379, 0.9649, 0.7468], ["O", 0.6774, 0.1182, 0.4311], ["Ta", 0.1321, 0.3162, 0.6154], ["O", 0.1631, 0.9379, 0.6018], ["Ta", 0.911, 0.845, 0.6972], ["Ta", 0.2624, 0.091, 0.411], ["O", 0.8401, 0.9026, 0.31], ["N", 0.7113, 0.6045, 0.8506], ["N", 0.7696, 0.5585, 0.2508], ["O", 0.0233, 0.7513, 0.6881], ["Ta", 0.6199, 0.2396, 0.5832], ["O", 0.1515, 0.3294, 0.5395], ["H", 0.2621, 0.1679, 0.2131], ["H", 0.7075, 0.5481, 0.2213], ["H", 0.6254, 0.2027, 0.2128], ["H", 0.8554, 0.5679, 0.2353], ["H", 0.3841, 0.128, 0.893], ["H", 0.3758, 0.9869, 0.8996], ["H", 0.7643, 0.6211, 0.8834], ["H", 0.4039, 0.491, 0.8861]]}, "definitions": "The barrier for holes is the channel's valence edge less the insulator's, and that for electrons is the insulator's conduction edge less the channel's. By our own rule, the glass's valence edge passes over one filled level for every 20 anions, which in oxides usually puts it 0.2 to 0.7 eV under the highest, and with nitrogen can put it further. Its conduction edge passes over up to as many empty levels that are spread over fewer than ten atoms.", "run_times": ["r²SCAN and HSE06 on the channel in our DFT code, 2 runs (3 to 12 atoms): 24 to 45 s each on 16 vCPUs (AMD EPYC, Intel Xeon).", "melt, quench and vibrations of the glass with PET-MAD, 6 runs (96 atoms): 2,032 to 2,554 s each on 4 vCPUs (AMD EPYC).", "r²SCAN relaxation of the glass in our DFT code, 6 runs (96 atoms): 201 to 747 s each on 16 vCPUs (AMD EPYC, Intel Xeon).", "levels of the glass in our DFT code, once with HSE06 and twice with dielectric-dependent PBE0, 6 runs (96 atoms): 239 to 379 s each on 16 vCPUs (AMD EPYC, Intel Xeon).", "melt and quench of the film with PET-MAD, 16 runs (127 atoms): 1,803 to 2,802 s each on 4 vCPUs (AMD EPYC).", "relaxation of the sheet on the film with PET-MAD and D3, 16 runs (163 atoms): 360 to 1,049 s each on 4 vCPUs (AMD EPYC).", "r²SCAN+rVV10 relaxation of the stack in our DFT code, 16 runs (163 atoms): 88 to 225 s each on 16 vCPUs (AMD EPYC, Intel Xeon)."]}